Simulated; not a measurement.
{"formula": "Sn3O4", "space_group": "Pbam", "property": "spin–orbit splittings at the band edges", "method": {"name": "r²SCAN with spin–orbit coupling", "program": "dft", "known_error": "In our tests on 11 semiconductors with no atom heavier than tellurium, r²SCAN's split-off energies were typically 5% under the measured ones (in Carrier and Wei, arXiv:cond-mat/0403409), while its gaps are usually too narrow, and its spin splittings have had only one test against measurement (Sakano et al., arXiv:1205.3005)."}, "notes": ["The bands, and so the gap, were made self-consistent with spin–orbit coupling, with no atom moved.", "The crystal has an inversion, which with time reversal keeps every level twofold, so no band's spins are split.", "Coordinates of k are in the reciprocal axes of the conventional cell.", "The remaining notes are on the crystal's structure and ground state.", "The gap in r²SCAN is typically 20 to 30% too narrow, by our tests."], "caution": "The crystal's structure or ground state is in some doubt; see the notes after the results.", "structure": {"cell": {"a": 7.695, "b": 9.302, "c": 3.234}, "sites": [["Sn", "2a", 0, 0, 0], ["Sn", "4h", 0.1054, 0.3164, 0.5], ["O", "4g", 0.1682, 0.1726, 0], ["O", "4h", 0.1219, 0.8959, 0.5]], "relaxed_in": "r²SCAN", "starting_structure": "a guess, made by putting other elements into another crystal's structure, and relaxing or resizing it with learned potentials"}, "values": {"r²SCAN_gap_without_the_coupling_eV": 1.34, "r²SCAN_gap_with_the_coupling_eV": 1.33, "valence_top_at": "near k = (0, 0.42, 0.5)", "conduction_bottom_at": "near k = (0.4, 0, 0)", "valence_spin_splitting_meV": 0, "valence_spin_splitting_coefficient_α_eV_Å": 0, "conduction_spin_splitting_meV": 0, "conduction_spin_splitting_coefficient_α_eV_Å": 0}, "measured": ["Measured on Sn3O4 (phase not stated): optical gap 2.73 eV (microwave-hydrothermal flower-like microspheres).", "Measured on Sn3O4 (phase not stated): optical gap 2.62 eV (hydrothermally grown microspheres)."], "ground_state": {"method": "r²SCAN", "program": "dft", "energy_above_hull_meV_per_atom": 118, "magnetic_order": "none"}, "notes_on_the_results": {"notes": ["Without the coupling, neither edge is a threefold level that lies clear of the other bands, so no split-off energy is given.", "The remaining notes are on the crystal's structure and ground state.", "Another structure of this formula, one built by analogy with a form of Pb₃O₄, in space group P4_2/mbc, lies 81 meV per atom below the crystal."]}, "run_times": {"this_property": ["r²SCAN+SOC single point with band energies (14 atoms, 40 k-points, with a search for the band edges over many further k-points): 11 s on 16 vCPUs (AMD EPYC)."]}}